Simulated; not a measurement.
{"formula": "Zn6GaAl5", "space_group": "Cmmm", "property": "Bader charges", "method": {"name": "r²SCAN, with Bader's analysis of the density", "program": "our DFT code", "known_error": "In our tests on over 100 crystals, our DFT code's and VASP's mean charges of an element differed by 0.01 e in the median, and by about 0.3 e at most, in perchlorates, where our DFT code's match a calculation with all the electrons."}, "notes": ["Sites are numbered by element in the order of the structure's list, and are given only where an element's atoms differ by 0.05 e or more.", "A Bader charge is not an oxidation state: in a salt it's usually smaller, and in an alloy it also counts how the atoms share the space.", "Our own script averages the atoms' charges, and gives any maximum of the density on a bond between two like atoms of a non-metal or metalloid to those atoms.", "Electrons between the atoms, as in an electride, count as an atom's unless the density has a maximum there."], "structure": {"cell": {"a": 3.955, "b": 11.812, "c": 7.903}, "sites": [["Zn", "4k", 0, 0, 0.2542], ["Zn", "8n", 0, 0.332, 0.2518], ["Ga", "2b", 0.5, 0, 0], ["Al", "2c", 0.5, 0, 0.5], ["Al", "4i", 0, 0.1661, 0], ["Al", "4j", 0, 0.1667, 0.5]], "relaxed_in": "r²SCAN", "starting_structure": "a calculated one from the Alexandria database"}, "values": {"mean_charges_e": {"Zn": -0.35, "Ga": -0.42, "Al": 0.51}, "charges_of_unlike_sites_e": {"Al1": 0.46, "Al2": 0.57, "Al3": 0.47}, "mean_basin_volumes_Å3": {"Zn": 16.2, "Ga": 18.1, "Al": 13.8}}, "ground_state": {"method": "r²SCAN", "program": "our DFT code", "energy_above_hull_meV_per_atom": 55, "magnetic_order": "none"}, "notes_on_the_results": {"notes": ["The remaining notes are on the crystal's structure and ground state.", "The crystal's relaxation began in space group P-1 with 12 atoms in the primitive cell, and ended within 0.03 Å of the higher symmetry of space group Cmmm."]}, "run_times": {"this_property": ["Our DFT code, r²SCAN single point with Bader charges (12 atoms, 528 k-points): 23 s on 16 vCPUs (AMD EPYC)."]}}